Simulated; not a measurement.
{"formula": "CsBe2(BO3)F2", "space_group": "R32", "property": "lattice thermal conductivity", "of": {"temperature_K": 300}, "method": {"name": "the phonons' Boltzmann equation with three-phonon, four-phonon and isotope scattering, and wave-like tunnelling between branches, on forces from r²SCAN", "program": "The DFT code, phono3py 4.13 and FourPhonon 1.3, with our own scripts for the force constants", "known_error": "In our test of r²SCAN near 300 K on 44 crystals that are bonded in three dimensions, it lay typically 13% above single crystals' measured values and 50% above polycrystals', and one in ten was off by a factor of 2."}, "notes": ["The conductivity is a mean over directions, for the perfect lattice as it is at 0 K, whether or not that survives to this temperature.", "The force constants were fitted to the forces in 158 randomly displaced supercells, with Born charges found by perturbation theory with r²SCAN.", "The strongest bonds set the cubic forces' share, which says little of a loosely held atom.", "The carriers' medians are weighted by the heat that each mode carries, and that of the free path needn't be the product of the other two. These medians follow whichever modes still carry the heat, so more scattering can raise them.", "The carriers' speed along a direction is only its part that way, and the figures that name no direction are of the mean.", "Branches are counted from the lowest at each wavevector.", "The phonons' mesh has 1,089 wavevectors, and a listed mode's share of the heat is that of all its equivalent wavevectors together. The modes nearest Γ also stand for the longer waves that the mesh misses, so their shares, and those of the lowest frequencies, depend on the mesh. The four-phonon rates are sampled at random, so the lifetime and share of a mode that is scattered mostly that way can be far off.", "Tunnelling between branches is in the conductivity, and is left out of the shares of the heat and of the medians.", "The grains' walls are taken to scatter every phonon. The values by axis within one grain have the bulk crystal's tunnelling.", "Wavevectors q are in the reciprocal axes of the conventional cell.", "The remaining notes are on the crystal's structure and ground state.", "The gap in r²SCAN is typically 20 to 30% too narrow, by our tests."], "values": {"conductivity_W_per_m_K": 3.3, "conductivity_by_axis_W_per_m_K": {"a": 4.3, "b": 4.3, "c": 1.4}, "isotopically_pure_conductivity_W_per_m_K": 3.3, "conductivity_in_100_nm_grains_W_per_m_K": 3.0, "conductivity_by_axis_within_one_100_nm_grain_W_per_m_K": {"a": 4.0, "b": 4.0, "c": 1.0}, "frequency_below_which_heat_is_carried_in_100_nm_grains_cm-1": {"50%": 265, "90%": 572}, "percent_of_heat_by_the_lowest_three_branches_in_100_nm_grains": 24, "lattice_thermal_diffusivity_mm2_per_s": 1.7, "isochoric_heat_capacity_MJ_per_m3_K": 1.91, "heat_carriers": {"median_free_path_nm": 5.3, "median_speed_km_per_s": 3.7, "median_lifetime_ps": 1.3, "percent_of_heat_capacity_that_carries_half_the_heat": 7.5}, "heat_carriers_along_the_best_direction": {"median_speed_km_per_s": 3.2, "median_lifetime_ps": 1.2, "percent_of_heat_capacity_that_carries_half_the_heat": 3.9}, "heat_carriers_along_the_worst_direction": {"median_speed_km_per_s": 1.4, "median_lifetime_ps": 6.9, "percent_of_heat_capacity_that_carries_half_the_heat": 0.44}, "frequency_below_which_heat_is_carried_cm-1": {"50%": 264, "90%": 571}, "percent_of_heat_by_frequency_cm-1": {"0 to 100": 30, "100 to 200": 17, "200 to 300": 9, "300 to 400": 13, "400 to 500": 10, "500 to 600": 16, "600 to 700": 4, "over 700": 3}, "percent_of_heat_by_branch": {"1": 11, "2": 8, "3": 9, "4": 2, "5": 3, "6": 5, "7 to 27": 62}, "modes_that_carry_the_most_heat": [{"branch": 1, "at": "q = (1/11, 0, 0)", "equivalent_wavevectors": 6, "frequency_cm-1": 19, "speed_km_per_s": 2.4, "lifetime_ps": 31, "percent_of_heat": 2.1}, {"branch": 3, "at": "q = (0, 0, 1/3)", "equivalent_wavevectors": 2, "frequency_cm-1": 19, "speed_km_per_s": 3.7, "lifetime_ps": 59, "percent_of_heat": 2.0}, {"branch": 2, "at": "q = (1/11, 0, 0)", "equivalent_wavevectors": 6, "frequency_cm-1": 30, "speed_km_per_s": 2.4, "lifetime_ps": 15, "percent_of_heat": 1.0}, {"branch": 1, "at": "q = (0, 0, 1/3)", "equivalent_wavevectors": 2, "frequency_cm-1": 12, "speed_km_per_s": 2.3, "lifetime_ps": 74, "percent_of_heat": 1.0}, {"branch": 2, "at": "q = (1/11, 0, 1/3)", "equivalent_wavevectors": 6, "frequency_cm-1": 28, "speed_km_per_s": 2.1, "lifetime_ps": 21, "percent_of_heat": 0.9}, {"branch": 2, "at": "q = (0, 0, 1/3)", "equivalent_wavevectors": 2, "frequency_cm-1": 14, "speed_km_per_s": 2.6, "lifetime_ps": 48, "percent_of_heat": 0.8}, {"branch": 1, "at": "q = (0, 1/11, 1/3)", "equivalent_wavevectors": 6, "frequency_cm-1": 24, "speed_km_per_s": 2.0, "lifetime_ps": 20, "percent_of_heat": 0.8}, {"branch": 6, "at": "q = (0, 1/11, 2/3)", "equivalent_wavevectors": 6, "frequency_cm-1": 112, "speed_km_per_s": 9.3, "lifetime_ps": 1.0, "percent_of_heat": 0.6}], "heat_capacity_weighted_anharmonic_linewidth_percent_of_frequency": 3.8, "cubic_forces_at_classical_thermal_displacements_percent_of_harmonic": 14, "four_phonon_percent_of_heat_carrying_phonons_scattering": 20, "tunnelling_percent_of_conductivity": 7}, "structure": {"cell": {"a": 4.459, "c": 21.36}, "sites": [["Cs", "3a", 0, 0, 0], ["Be", "6c", 0, 0, 0.1925], ["B", "3b", 0, 0, 0.5], ["O", "9e", 0.3079, 0, 0.5], ["F", "6c", 0, 0, 0.2642]], "relaxed_in": "r²SCAN", "starting_structure": "a measured one from the Crystallography Open Database"}, "ground_state": {"method": "r²SCAN", "program": "dft", "energy_above_hull_meV_per_atom": 0, "magnetic_order": "none"}, "notes_on_the_results": {"notes": ["The conductivity would be 30% higher without four-phonon scattering, and 1% lower in the relaxation-time approximation.", "Our own correction for the longest sound waves, which phono3py's mesh samples poorly, gives 4% of the conductivity.", "Tunnelling isn't calculated again for the mean values without four-phonon scattering, with one isotope of each element and in grains, but is held at 0.22 W/(m K).", "By the fitted force constants, the lowest optical mode at Γ is 70 cm⁻¹, moving the atoms mostly perpendicular to c, with 43% of its kinetic energy on O and 36% on Cs; and the lowest mode of the waves that double the cell, at q = (0, 1/2, 1), is 25 cm⁻¹, moving the atoms mostly along c, with 79% of its kinetic energy on Cs and 13% on F. Under 40 cm⁻¹ the fit can be off by tens of cm⁻¹, and can hide a weak instability.", "A separate calculation of its harmonic spectrum, by frozen waves, found no imaginary mode at its own wavevectors."]}, "run_times": {"this_property": ["Drawing of randomly displaced supercells: 2 s on 4 vCPUs (Intel Xeon).", "r²SCAN single point, 160 runs: from 7 s (27 atoms, 6 k-points) to 21 s (45 atoms, 2×2×2 k-mesh) on 4 vCPUs (AMD EPYC), summing to 36 min.", "r²SCAN single point, 2 runs (45 atoms, 12 k-points): 8 s each on 16 vCPUs (AMD EPYC).", "r²SCAN DFPT permittivity and Born charges with their ground state (9 atoms, 108 k-points, further k-points of its own for the field's response): 12 s on 4 vCPUs (AMD EPYC).", "phono3py and FourPhonon, phonon Boltzmann transport with three-phonon scattering and randomly sampled four-phonon processes, after a fit of force constants to given forces (9 atoms, 1,089 three-phonon q-points): 6.5 min on 16 vCPUs (Intel Xeon).", "Together these used 4.2 vCPU-hours."]}}